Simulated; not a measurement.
{"film": "amorphous Ga–Sn–Zn oxide (Ga:Sn:Zn = 1:2:4)", "defect": "one added H", "series": "Added H atoms in amorphous Ga–Sn–Zn oxide (Ga:Sn:Zn = 1:2:4), from site to site", "method": "Plane-wave PAW DFT in our DFT code, at the one k-point (¼, ¼, ¼) and at the film's own fixed lattice. r²SCAN found the structures, with the middle of a smooth cutoff at 330 eV in the searches and then at 540 eV. HSE06, DD-PBE0 and HISS are single points at those structures, at 510 eV. DD-PBE0 has 1/ε∞ = 0.275 of exact exchange, by the film's calculated ε∞, and HISS is a double range-separated hybrid. An even number of electrons was relaxed without spin, and then tested for a lower magnetic state in r²SCAN, but in the hybrids only at saddles with a narrow gap. \"HSE06, relaxed\" is no single point, but has each structure converged again in HSE06. At each charge DFT relaxed starting structures about the site, and for a full shell that stayed there a learned potential proposed more. The lowest form at the site was taken, which needn't be the lowest in the cell. Where hops were searched, it then settled, step by step, into any lower minimum that it reaches with its electrons kept, either over less than 0.2 eV or, if that minimum is no hop away, by a way no higher than its lowest hop. Values are for the settled form unless they say otherwise. H was searched throughout one sphere, of radius 3.5 Å about an O, so its forms lie at different places. At +1 it's a hydroxyl. At −1 it was searched as H⁻ on metal, and separately as a hydroxyl beside two electrons that metals trap within 4.2 Å of the H, and a level takes the lower of those in each method unless it says otherwise. That second search mostly began by drawing two metals together as the O between them made way, or by making room for a lone pair on any Sn, Sb or Ge. It had no learned potential, hops or settling, so how fast its form arises is unknown, and charge 0 wasn't started from it. A hop moves an O or H by over 1.5 Å to another site, or changes what an H is bonded to. It keeps any trapped electrons at every minimum and saddle on its way, and in r²SCAN has a barrier back of at least 0.15 eV. Its barrier is r²SCAN's highest saddle over the start, with no zero-point energy or correction for images. Where it has several, those within 0.1 eV of that one were tested too, and some lower ones, as where its prefactor is large. Its rate adds the waiting time over any of them that lengthens the wait by a quarter or more in some method. An untested one may still be the slowest. A rate is along that one way, and counts no time in any minimum but the start. A hop's end may fall further. A single hop may be undone, so these aren't the activation energies of diffusion. Climbing-image nudged elastic bands (NEBs) ran towards the likeliest neighbouring minima. A saddle was sought at each hump, and any that converged was relaxed down both sides, until saddles, or NEBs with no hump, joined the two ends, or a few rounds had run. The lowest hops found are given, with each sort of end in turn. Rates are from harmonic transition-state theory with quantum modes and no thermal expansion, times Skodje and Truhlar's tunnelling factor for a parabolic barrier. A prefactor is one saddle's rate divided by exp(−barrier/kT), so it includes the zero-point energy, which the barrier leaves out. Every method's rate has r²SCAN's prefactor, in which any other mode within 15 cm⁻¹ of zero counts as 15. The modes are the whole cell's, at the lower cutoff. Structures and charges are r²SCAN's. A metal counts as bonded to O and to H within 2.35 and 2.2 Å for Ga, 2.6 and 2.35 Å for Sn and 2.5 and 2.25 Å for Zn. A bond to O is broken or made if it passes that by 0.15 Å on both sides. Coordinates are in Å from the O, the vacant site, the H or the middle of two H.", "film's_making": "The film is modelled by 6 cubic and periodic cells of 165 atoms, with no surface and no hydrogen of their own. They're fully oxidised (Ga at +3, Sn at +4, Zn at +2), so no cation dopes them, and they have no carriers. A learned potential cooled each from a melt, at 30 K/ps from 1,900 to 700 K, at no pressure. Its cations began mixed at random, and cells so small can't show whether they would separate. r²SCAN relaxed the cells to zero pressure, though a cube keeps a shear stress, mostly of 1 to 2 GPa, and aged them: it put a vacancy (neutral, and +2) or a proton at each O, or a hydride beside each metal atom, relaxed, undid that and relaxed again, and kept forms that were over 0.04 eV lower with no O–O or metal–metal bond. A wider search can still find lower ones. A sputtered or ALD film isn't made so, and its structure may differ.", "known_errors": "A random sample of defects was repeated, across some tens of amorphous oxides of In or Sn with various other cations. At the same structures, 55 r²SCAN barriers differed in VASP by 0.04 eV (root mean square; 5% of their mean). Against the RPA at the same structures, 227 barriers differed by 14% of their mean in r²SCAN, 8% in HSE06, 7% in DD-PBE0 and 18% in HISS (root mean squares). On average r²SCAN's were 7% lower, and HISS's 7% higher. The following tests are of the same methods in amorphous In–Ga–Zn oxides, and not in this film. At 34 sites r²SCAN's search was repeated with twice the effort and another seed. Of their 50 lowest barriers, 37 stayed within 0.05 eV. The rest moved by a median of 24%, and three several-fold, mostly as the defect began in another form. At the full cutoff and with opposite finite differences, 12 hops' r²SCAN prefactors moved by 0.08 of a decade (root mean square; 20%), but the harmonic approximation itself wasn't tested. Converged again in cells eight times as large, in r²SCAN at the lower cutoff, 61 barriers moved by 0.10 eV (root mean square; 12% of their mean), and most where the defect rearranges the film widely. Nine more had saddles whose filled level lay over r²SCAN's conduction edge or within 0.3 eV of it, and at least four of those ionised. Even with their electrons kept at the defect, the nine fell by 25% on average (17% in HSE06 at those structures), and two by over 75%. ", "lab_check": "Nothing that this method gives for defects in this film has been checked against measurements. Against six measured amorphous oxides with Sn or Mg, HSE06's gaps were on average 31% too narrow, and HISS's and DD-PBE0's 12 and 15% off (root mean squares). What follows is of the same method in oxides of In, Ga and Zn alone. We found no measurement of single hops in a film, or of H⁻'s, so only H⁺'s long-range diffusion was tested. For H⁺ in crystalline In₂O₃, HSE06's diffusivity at 450 °C was 6 times the measured one, within our bar of 30 times, but its activation energy was 44% (0.21 eV) too high, which misses our bar of 25%. In amorphous InGaZnO₄, HSE06's diffusivity (a geometric mean of eight cells) was off from four measured ones by a factor of 12 (from the logarithms' root mean square), within the bar of 30, being about 12 times too low at 100 °C and 19 times too high at 400. Its activation energy was 54% (0.44 eV) over the slope through those four, which misses the bar of 25%, and the other methods' were 46 to 68% over. The search was widened after the first comparison, in which HSE06 had a factor of 14 and 61%. The four are from one study, by way of a later paper's figure, of films rich in H whose ratio we took to be 1:1:1, and don't lie on one line: deuterium's slope up to 200 °C is 0.89 eV, and H's from 300 °C is 1.29. In crystalline ZnO, where we set no bar as measured slopes disagree, HSE06's diffusivity at 300 °C was about 85 times two measured ones, which traps may lower. Models of films' anneals and transistors' drift that were built on like calculations have missed their tests against measurements.", "cell": {"atoms": "Ga10 Sn20 Zn40 O95", "side_Å": 12.61, "film's_density_g/cm³": 5.86}, "site": "cell 2, site 89, an O that was chosen at random, apart from its cell's others", "charges": [{"charge": "+1", "start": {"hydrogen_is": "a hydroxyl", "hydrogen": [{"nearest_O_Å": 0.972, "next_O_Å": 2.15, "between_those_O_Å": 2.96, "nearest_O's_metals": "Zn at 2.08 Å (4 O), Sn at 2.17 Å (6 O), Zn at 2.20 Å (4 O)", "Bader_charge_e": 0.58}]}, "search": "16 relaxations at neighbouring places, 38 NEBs and 45 saddles", "hops": [{"hop": "the proton moves to another O", "saddles_on_the_way": 2, "H_moves_Å": [1.67], "film's_change": {"furthest_move": "Zn by 1.11 Å", "move_over_0.5_Å": "1 Zn", "bonds_broken": "1 Zn–O", "bonds_made": "2 Zn–O"}, "saddle": {"its_unstable_mode_moves_most": "H", "hydrogen": [{"nearest_O_Å": 1.217, "next_O_Å": 1.26, "between_those_O_Å": 2.46, "nearest_O's_metals": "Zn at 2.08 Å (5 O), Sn at 2.09 Å (6 O), Zn at 2.25 Å (4 O)", "Bader_charge_e": 0.62}], "atoms_within_3.5_Å_of_the_moving_H_xyz": "H 0.00 0.00 0.00; O 0.63 -0.64 -0.82; O -0.82 0.72 0.62; Zn -1.21 -1.46 -1.34; Sn 1.40 0.99 -1.89; O -0.33 2.00 -1.83; O -1.53 -2.37 0.49; Sn -2.19 1.76 -0.54; O -2.42 0.08 -1.67; Sn -0.35 2.03 2.11; O 1.53 1.33 2.36; O 2.32 2.11 -0.42; Ga 1.91 -0.52 2.64; Zn 2.60 -1.66 -1.18; O 3.13 -0.31 1.22; O 0.48 -1.62 2.95; Zn -1.28 -2.21 2.37", "imaginary_wavenumber_cm⁻¹": 992}, "end": {"hydrogen_is": "a hydroxyl", "hydrogen": [{"nearest_O_Å": 0.991, "next_O_Å": 1.81, "between_those_O_Å": 2.77, "nearest_O's_metals": "Sn at 2.08 Å (6 O), Sn at 2.12 Å (6 O)", "Bader_charge_e": 0.63}]}, "end_over_the_start_eV": {"r²SCAN": 0.1, "HSE06": 0.18, "DD-PBE0": 0.2, "HISS": 0.34, "HSE06, relaxed": 0.18}, "barrier_eV": {"r²SCAN": 0.34, "HSE06": 0.42, "DD-PBE0": 0.46, "HISS": 0.63, "HSE06, relaxed": 0.42}, "barrier's_range_across_methods": {"eV": 0.3, "percent_of_their_mean": 66}, "zero-point_change_eV": -0.17, "other_saddles_that_slow_it": [{"over_r²SCAN's_highest_eV": {"r²SCAN": -0.12, "HSE06": -0.17, "DD-PBE0": -0.2, "HISS": -0.29}, "imaginary_wavenumber_cm⁻¹": 58, "zero-point_change_eV": -0.03, "prefactor_THz": {"100 °C": 3.9, "250 °C": 3.4, "400 °C": 3.3}}], "rates": {"100 °C": {"prefactor_THz": 710.0, "log10_of_the_rate_per_second": {"r²SCAN": 9.6, "HSE06": 8.9, "DD-PBE0": 8.6, "HISS": 6.3, "HSE06, relaxed": 8.9}, "range_in_decades": 3.3, "H's_rate_over_D's": 1.5}, "250 °C": {"prefactor_THz": 200.0, "log10_of_the_rate_per_second": {"r²SCAN": 10.4, "HSE06": 9.9, "DD-PBE0": 9.7, "HISS": 8.2, "HSE06, relaxed": 9.9}, "range_in_decades": 2.2, "H's_rate_over_D's": 1.4}, "400 °C": {"prefactor_THz": 100.0, "log10_of_the_rate_per_second": {"r²SCAN": 10.8, "HSE06": 10.5, "DD-PBE0": 10.3, "HISS": 9.2, "HSE06, relaxed": 10.4}, "range_in_decades": 1.6, "H's_rate_over_D's": 1.3}}, "notes": ["Its rates, and H's over D's (in r²SCAN), count the other saddle given too, while the barrier and the prefactor beside them are those of r²SCAN's highest alone. A height over it is from single points at both saddles, as the search left them, with spin tested only at a narrow gap. Relaxed HSE06 takes HSE06's."]}, {"hop": "the proton moves to another O", "saddles_on_the_way": 2, "H_moves_Å": [3.12], "film's_change": {"furthest_move": "Zn by 0.84 Å", "move_over_0.5_Å": "1 Zn", "bonds_broken": "1 Sn–O and 1 Zn–O", "bonds_made": "2 Zn–O"}, "saddle": {"its_unstable_mode_moves_most": "H", "hydrogen": [{"nearest_O_Å": 1.239, "next_O_Å": 1.27, "between_those_O_Å": 2.49, "nearest_O's_metals": "Zn at 2.00 Å (4 O), Zn at 2.08 Å (4 O), Sn at 2.12 Å (6 O)", "Bader_charge_e": 0.61}], "atoms_within_3.5_Å_of_the_moving_H_xyz": "H 0.00 0.00 0.00; O -0.42 0.78 0.87; O 0.62 -0.82 -0.74; Zn 1.61 0.53 1.30; Zn -1.10 -1.80 -1.22; O 1.80 1.78 -0.14; O -0.93 1.91 -1.67; Sn 0.03 2.71 0.11; Zn 1.81 -0.15 -2.18; Zn -2.29 0.85 1.58; O -2.50 -0.46 -1.65; Zn 2.00 -2.31 -0.35; O -1.43 -3.09 0.27; O 2.74 -0.79 1.96", "imaginary_wavenumber_cm⁻¹": 1156}, "end": {"hydrogen_is": "a hydroxyl", "hydrogen": [{"nearest_O_Å": 0.975, "next_O_Å": 2.21, "between_those_O_Å": 3.16, "nearest_O's_metals": "Zn at 2.02 Å (5 O), Zn at 2.11 Å (4 O), Zn at 2.12 Å (4 O)", "Bader_charge_e": 0.59}]}, "end_over_the_start_eV": {"r²SCAN": 0.28, "HSE06": 0.26, "DD-PBE0": 0.26, "HISS": 0.26, "HSE06, relaxed": 0.27}, "barrier_eV": {"r²SCAN": 0.7, "HSE06": 0.7, "DD-PBE0": 0.73, "HISS": 0.84, "HSE06, relaxed": 0.71}, "barrier's_range_across_methods": {"eV": 0.14, "percent_of_their_mean": 19}, "zero-point_change_eV": -0.14, "rates": {"100 °C": {"prefactor_THz": 1300.0, "log10_of_the_rate_per_second": {"r²SCAN": 5.7, "HSE06": 5.6, "DD-PBE0": 5.3, "HISS": 3.8, "HSE06, relaxed": 5.5}, "range_in_decades": 1.9, "H's_rate_over_D's": 6.4}, "250 °C": {"prefactor_THz": 260.0, "log10_of_the_rate_per_second": {"r²SCAN": 7.7, "HSE06": 7.6, "DD-PBE0": 7.4, "HISS": 6.4, "HSE06, relaxed": 7.5}, "range_in_decades": 1.3, "H's_rate_over_D's": 3.5}, "400 °C": {"prefactor_THz": 120.0, "log10_of_the_rate_per_second": {"r²SCAN": 8.8, "HSE06": 8.8, "DD-PBE0": 8.6, "HISS": 7.8, "HSE06, relaxed": 8.7}, "range_in_decades": 1.0, "H's_rate_over_D's": 2.6}}}, {"hop": "the proton moves to another O", "saddles_on_the_way": 2, "H_moves_Å": [3.7], "film's_change": {"furthest_move": "Zn by 0.60 Å", "move_over_0.5_Å": "1 Zn", "bonds_broken": "1 Zn–O", "bonds_made": "1 Zn–O"}, "saddle": {"its_unstable_mode_moves_most": "H", "hydrogen": [{"nearest_O_Å": 1.178, "next_O_Å": 1.31, "between_those_O_Å": 2.44, "nearest_O's_metals": "Zn at 2.05 Å (4 O), Zn at 2.14 Å (4 O), Sn at 2.15 Å (6 O), Sn at 2.52 Å (6 O)", "Bader_charge_e": 0.61}], "atoms_within_3.5_Å_of_the_moving_H_xyz": "H 0.00 0.00 0.00; O -0.17 0.60 -1.00; O 0.22 -0.15 1.29; Sn 1.00 1.76 0.92; Zn -2.01 1.32 -0.45; O -1.59 -1.72 -1.05; Zn 2.09 -1.07 1.32; Zn -1.53 -0.25 2.20; Zn -1.09 -0.63 -2.48; O 2.65 0.67 0.56; O 1.72 -2.17 -0.31; O -0.83 2.56 0.83; Zn -0.10 -2.94 -0.63; Sn 0.54 2.07 -2.40; O -2.96 0.67 1.13; O 1.72 2.72 -0.80", "imaginary_wavenumber_cm⁻¹": 983}, "end": {"hydrogen_is": "a hydroxyl", "hydrogen": [{"nearest_O_Å": 0.982, "next_O_Å": 1.86, "between_those_O_Å": 2.7, "nearest_O's_metals": "Zn at 2.06 Å (4 O), Sn at 2.16 Å (6 O), Sn at 2.26 Å (6 O)", "Bader_charge_e": 0.63}]}, "end_over_the_start_eV": {"r²SCAN": 0.39, "HSE06": 0.4, "DD-PBE0": 0.41, "HISS": 0.45, "HSE06, relaxed": 0.38}, "barrier_eV": {"r²SCAN": 0.73, "HSE06": 0.73, "DD-PBE0": 0.75, "HISS": 0.81, "HSE06, relaxed": 0.72}, "barrier's_range_across_methods": {"eV": 0.1, "percent_of_their_mean": 13}, "zero-point_change_eV": -0.13, "rates": {"100 °C": {"prefactor_THz": 590.0, "log10_of_the_rate_per_second": {"r²SCAN": 4.9, "HSE06": 4.9, "DD-PBE0": 4.7, "HISS": 3.8, "HSE06, relaxed": 5.1}, "range_in_decades": 1.3, "H's_rate_over_D's": 5.0}, "250 °C": {"prefactor_THz": 150.0, "log10_of_the_rate_per_second": {"r²SCAN": 7.1, "HSE06": 7.1, "DD-PBE0": 7.0, "HISS": 6.3, "HSE06, relaxed": 7.3}, "range_in_decades": 0.9, "H's_rate_over_D's": 3.1}, "400 °C": {"prefactor_THz": 76.0, "log10_of_the_rate_per_second": {"r²SCAN": 8.4, "HSE06": 8.4, "DD-PBE0": 8.3, "HISS": 7.8, "HSE06, relaxed": 8.5}, "range_in_decades": 0.7, "H's_rate_over_D's": 2.4}}}]}, {"charge": "−1", "start": {"hydrogen_is": "H on metal", "hydrogen": [{"nearest_O_Å": 2.415, "its_metals": "Ga at 1.67 Å (4 O), Zn at 1.73 Å (4 O)", "Bader_charge_e": -0.45}]}, "search": "22 relaxations at neighbouring places, 13 NEBs and 17 saddles", "ionising": "It can give electrons to the conduction band, as it becomes a hydroxyl. In r²SCAN the lowest such way found has its top 1.15 eV over the start. That is only an upper bound, and has no rate, since the band lies well over its true edge at this k-point.", "hops": [{"hop": "H moves among the metals", "saddles_on_the_way": 1, "H_moves_Å": [2.46], "film's_change": {"furthest_move": "O by 0.80 Å", "move_over_0.5_Å": "2 O", "bonds_broken": "1 Sn–O and 1 Zn–O", "bonds_made": "1 Sn–O"}, "saddle": {"its_unstable_mode_moves_most": "H", "hydrogen": [{"nearest_O_Å": 2.2, "its_metals": "Ga at 1.59 Å (4 O), Zn at 2.23 Å (5 O)", "Bader_charge_e": -0.43}], "atoms_within_3.5_Å_of_the_moving_H_xyz": "H 0.00 0.00 0.00; Ga -0.16 -0.47 1.51; O -2.05 -0.28 0.74; Zn -1.34 1.78 -0.16; O 1.71 0.07 -1.48; O 1.71 0.15 1.67; Sn 2.22 1.24 0.07; O -1.60 0.95 -1.87; O 0.50 2.39 -1.05; Zn -2.41 -0.69 -1.10; Sn 0.32 1.05 -2.62; O 0.27 -2.27 1.89; O -0.86 0.21 3.09; Zn 1.19 -3.01 0.32; O -1.08 2.73 1.48; Zn 1.65 -1.64 -2.51; O -1.81 -2.15 -2.05", "imaginary_wavenumber_cm⁻¹": 219}, "end": {"hydrogen_is": "H on metal", "hydrogen": [{"nearest_O_Å": 2.335, "its_metals": "Ga at 1.68 Å (4 O), Zn at 1.77 Å (4 O)", "Bader_charge_e": -0.5}]}, "end_over_the_start_eV": {"r²SCAN": 0.38, "HSE06": 0.31, "DD-PBE0": 0.3, "HISS": 0.2, "HSE06, relaxed": 0.31}, "barrier_eV": {"r²SCAN": 0.6, "HSE06": 0.61, "DD-PBE0": 0.62, "HISS": 0.67, "HSE06, relaxed": 0.59}, "barrier's_range_across_methods": {"eV": 0.08, "percent_of_their_mean": 12}, "zero-point_change_eV": -0.02, "rates": {"100 °C": {"prefactor_THz": 47.0, "log10_of_the_rate_per_second": {"r²SCAN": 5.6, "HSE06": 5.5, "DD-PBE0": 5.3, "HISS": 4.6, "HSE06, relaxed": 5.6}, "range_in_decades": 1.0, "H's_rate_over_D's": 1.3}, "250 °C": {"prefactor_THz": 45.0, "log10_of_the_rate_per_second": {"r²SCAN": 7.9, "HSE06": 7.8, "DD-PBE0": 7.7, "HISS": 7.2, "HSE06, relaxed": 7.9}, "range_in_decades": 0.7, "H's_rate_over_D's": 1.2}, "400 °C": {"prefactor_THz": 45.0, "log10_of_the_rate_per_second": {"r²SCAN": 9.2, "HSE06": 9.1, "DD-PBE0": 9.0, "HISS": 8.6, "HSE06, relaxed": 9.2}, "range_in_decades": 0.6, "H's_rate_over_D's": 1.2}}}, {"hop": "from H on metal to a hydroxyl", "saddles_on_the_way": 1, "H_moves_Å": [1.41], "film's_change": {"furthest_move": "O by 1.54 Å", "move_over_0.5_Å": "5 O, 1 Sn, 1 Ga and 2 Zn", "bonds_broken": "1 Ga–O, 4 Sn–O and 1 Zn–O", "bonds_made": "2 Sn–O and 4 Zn–O"}, "saddle": {"its_unstable_mode_moves_most": "H", "hydrogen": [{"nearest_O_Å": 1.51, "its_metals": "Zn at 1.95 Å (4 O), Ga at 2.06 Å (4 O)", "Bader_charge_e": -0.02}], "atoms_within_3.5_Å_of_the_moving_H_xyz": "H 0.00 0.00 0.00; O -1.11 0.83 0.60; Zn 1.50 -1.21 0.31; Ga 0.33 1.03 1.76; O 0.95 -0.67 2.18; Zn -2.04 0.97 -1.21; O -1.40 -0.53 -2.11; O 1.50 -1.57 -1.59; O -0.68 -2.78 -0.08; O 1.90 1.62 -1.42; O 1.99 1.74 1.48; Sn -0.43 -2.29 -2.06; Zn 2.11 -0.03 -2.56; O -1.16 2.56 -1.86; O -2.55 -1.21 1.99", "imaginary_wavenumber_cm⁻¹": 1218}, "end": {"hydrogen_is": "a hydroxyl", "hydrogen": [{"nearest_O_Å": 0.999, "next_O_Å": 1.68, "between_those_O_Å": 2.66, "nearest_O's_metals": "Ga at 1.84 Å (4 O), Zn at 2.04 Å (4 O)", "Bader_charge_e": 0.61}], "trapped_electrons": {"of_the_highest_filled_level": "Sn with 3 O has 28% (and gains 1.02 e)"}}, "end_over_the_start_eV": {"r²SCAN": -1.36, "HSE06": -1.52, "DD-PBE0": -1.52, "HISS": -1.54, "HSE06, relaxed": -1.52}, "barrier_eV": {"r²SCAN": 1.38, "HSE06": 1.65, "DD-PBE0": 1.76, "HISS": 2.05, "HSE06, relaxed": 1.62}, "barrier's_range_across_methods": {"eV": 0.67, "percent_of_their_mean": 40}, "zero-point_change_eV": -0.15, "rates": {"100 °C": {"prefactor_THz": 20000.0, "log10_of_the_rate_per_second": {"DD-PBE0": -7.5}, "H's_rate_over_D's": 4.8}, "250 °C": {"prefactor_THz": 4500.0, "log10_of_the_rate_per_second": {"DD-PBE0": -1.3}, "H's_rate_over_D's": 2.5}, "400 °C": {"prefactor_THz": 2500.0, "log10_of_the_rate_per_second": {"DD-PBE0": 2.2}, "H's_rate_over_D's": 2.0}}, "notes": ["At the saddle, in r²SCAN, HSE06, HISS and relaxed HSE06, the highest filled level lies over the conduction edge or within 0.3 eV of it, so in a larger cell the band may take its electrons.", "At the saddle, in r²SCAN, HSE06, DD-PBE0, HISS and relaxed HSE06, two electrons are unpaired, though the structure was found without spin.", "Its prefactor is unusually large, as the modes are much softer at the saddle. The harmonic rate may be too high."]}]}], "note_on_the_runs": "A run of rough relaxations has up to four, with the time of all and the steps of the longest.", "run_times": ["rough r²SCAN relaxations of a search, in our DFT code, 10 runs (166 atoms): 131 to 2,769 s each on 4 vCPUs (AMD EPYC, Intel Xeon).", "rough r²SCAN bands, with their saddles and descents, in our DFT code, 51 runs (166 atoms): 532 to 7,619 s each on 4 vCPUs (AMD EPYC, Intel Xeon).", "r²SCAN saddle search and single point, in our DFT code, 6 runs (166 atoms): 302 to 1,362 s each on 8 vCPUs (AMD EPYC, Intel Xeon).", "single points in HSE06, DD-PBE0, HISS, with the search for lower states, in our DFT code, 10 runs (166 atoms): 39 to 170 s each on one H100.", "HSE06 saddle search and single point, in our DFT code, 5 runs (166 atoms): 31 to 77 s each on one H100.", "r²SCAN relaxation and single point, in our DFT code, 5 runs (166 atoms): 170 to 1,297 s each on 8 vCPUs (AMD EPYC, Intel Xeon).", "HSE06 relaxation and single point, in our DFT code, 5 runs (166 atoms): 25 to 43 s each on one H100.", "the whole cell's rough r²SCAN force constants, by finite differences, in our DFT code, 8 runs (166 atoms): 177 to 213 s each on one H100.", "single points in r²SCAN, HSE06, DD-PBE0, HISS, with the search for lower states, in our DFT code, 2 runs (166 atoms): 41 to 43 s each on one H100."]}